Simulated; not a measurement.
{"formula": "NaPdIO6", "space_group": "P312", "property": "refractive index and optical absorption", "method": {"name": "r²SCAN by independent particles, moved to HSE06's gap, without excitons, local fields, phonons or spin–orbit coupling", "program": "dft", "known_error": "In our tests on 54 crystals with direct gaps over 1.2 eV, it missed the refractive index measured below the gap by 3% on average, while Abbe numbers were about a quarter too high, and absorption near the edge was often only half the measured."}, "notes": ["If p, d or f levels of I form a band edge, spin–orbit coupling mixes them, which can brighten a weak or forbidden transition, though not one that parity forbids.", "If this gap lies between the filled and the empty d levels of Pd, excitations within that shell can absorb light far below it.", "The onsets share the error of HSE06's gap. We have no test on such crystals, and in our tests on nine compounds of Pd, Pt or Ir without moments, none an oxide, fluoride or chloride, HSE06 missed the measured gap by 0.3 eV on average, either way.", "Coordinates of k are in the reciprocal axes of the conventional cell.", "The remaining notes are on the crystal's structure and ground state.", "In our tests on compounds of Rh, Ir, Pd, Pt or Au with oxygen or a halogen, the gap in r²SCAN was typically 30 to 50% narrower than HSE06's, which may itself be too wide."], "caution": "Some of these results are doubtful; see the notes after them.", "structure": {"cell": {"a": 5.129, "c": 5.129}, "sites": [["Na", "1a", 0, 0, 0], ["Pd", "1d", "1/3", "2/3", 0.5], ["I", "1f", "2/3", "1/3", 0.5], ["O", "6l", 0.3742, 0.0149, 0.7077]], "relaxed_in": "r²SCAN", "starting_structure": "a calculated one from the Open Quantum Materials Database"}, "values": {"refractive_index_at_long_wavelengths": 2.16, "electronic_permittivity": 4.65, "refractive_index_at_589_nm": 2.27, "refractive_index_at_589_nm_by_polarisation": {"across c": 2.39, "along c": 2.0}, "birefringence_at_long_wavelengths": 0.313, "birefringence_at_589_nm": 0.385, "abbe_number": 13, "onset_of_direct_absorption_at_1_per_μm_eV": 3.49, "onset_above_band_gap_eV": 0.15, "onset_of_direct_absorption_at_10_per_μm_eV": 3.64, "direct_absorption_at_589_nm_per_μm": 0, "efficiency_of_an_ideal_solar_cell_0.5_μm_thick_by_direct_absorption_percent": 1.3}, "ground_state": {"method": "r²SCAN", "program": "dft", "energy_above_hull_meV_per_atom": 0, "magnetic_order": "none"}, "notes_on_the_results": {"notes": ["Every transition is moved up by 1.30 eV, which makes the least direct gap 3.45 eV, as in HSE06. The band gap in HSE06 is 3.34 eV, and without phonons nothing is absorbed between the two.", "The transition across r²SCAN's least direct gap, at a point near k = (0.67, −0.33, 0.23), is weak: its Kane energy 2|p|²/m is 0.01 eV, as a mean over polarisations (0.00 across c and 0.04 along c). The first transition at that point whose mean Kane energy is 1 eV or more lies 2.82 eV higher.", "The polarisations' onsets lie close together: their spread, from where one reaches 1 per μm to where all do, is 0.05 eV.", "Up to 10 eV, the mean ε₂, smoothed by 0.1 eV, has 6 peaks, of which the lowest in energy and the most prominent are 4.6 at 4.0 eV, 6.4 at 5.4 eV, 5.5 at 6.1 eV and 5.7 at 6.6 eV.", "Spin–orbit coupling, which is left out, narrows the least direct gap by 0.06 eV, and may move the onsets by as much."]}, "run_times": {"this_property": ["HSE06 single point with band energies (9 atoms, 96 k-points, bands at 3 k-points): 15 s on 16 vCPUs (AMD EPYC).", "r²SCAN single point with independent-particle optics (9 atoms, 150 k-points, 72 bands, k·p interpolation between the k-points): 53 s on 4 vCPUs (Intel Xeon).", "r²SCAN single point with independent-particle optics (9 atoms, 150 k-points, 1 k-point for the optics, 19 empty bands): 17 s on 4 vCPUs (Intel Xeon).", "Together these used 8.7 vCPU-minutes."]}}